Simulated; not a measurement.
{"formula": "YPt2CuGa", "space_group": "I-4m2", "property": "Bader charges", "method": {"name": "r²SCAN, with Bader's analysis of the density", "program": "our DFT code", "known_error": "In our tests on over 100 crystals, our DFT code's and VASP's mean charges of an element differed by 0.01 e in the median, and by about 0.3 e at most, in perchlorates, where our DFT code's match a calculation with all the electrons."}, "notes": ["A Bader charge is not an oxidation state: in a salt it's usually smaller, and in an alloy it also counts how the atoms share the space.", "Our own script averages the atoms' charges, and gives any maximum of the density on a bond between two like atoms of a non-metal or metalloid to those atoms.", "Electrons between the atoms, as in an electride, count as an atom's unless the density has a maximum there.", "The values leave out spin–orbit coupling."], "values": {"mean_charges_e": {"Y": 1.86, "Pt": -1.31, "Cu": 0.15, "Ga": 0.6}, "mean_basin_volumes_Å3": {"Y": 14.4, "Pt": 23.9, "Cu": 13.0, "Ga": 13.5}}, "structure": {"cell": {"a": 3.787, "c": 12.384}, "sites": [["Y", "2a", 0, 0, 0], ["Pt", "4e", 0, 0, 0.3907], ["Cu", "2c", 0, 0.5, 0.25], ["Ga", "2d", 0, 0.5, 0.75]], "relaxed_in": "r²SCAN", "starting_structure": "a calculated one from the Alexandria database"}, "ground_state": {"method": "r²SCAN", "program": "our DFT code", "energy_above_hull_meV_per_atom": 78, "magnetic_order": "none"}, "run_times": {"this_property": ["Our DFT code, r²SCAN single point with Bader charges (5 atoms, 972 k-points): 30 s on 4 vCPUs (Intel Xeon)."]}}